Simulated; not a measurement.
{"formula": "La2Rh3ZnAs4", "space_group": "P-4m2", "property": "orbital make-up of the electronic states", "method": {"name": "r²SCAN, with Löwdin's projections of the states", "program": "our DFT code", "known_error": "In our tests on 61 crystals, our DFT code and VASP agreed within 0.05 eV on a centre and 1 point on a share nine times in ten, but another choice of orbitals often changes a share by 10 to 60% of itself, and typically moves a centre by 0.1 eV, or by 0.3 for an early metal's d and 0.7 for a metal's p."}, "notes": ["Our DFT code projects the states on free atoms' orbitals, made orthogonal by Löwdin's method, and our own script averages over energy, so counts and shares are approximate.", "A shell's centre is the mean energy of the middle 80% of its filled states, over all its element's atoms, and its marks are the means around their 10% and 90% points. Its count includes its share of the bonds, so a formally empty shell has one too.", "In our tests against measurement (in arXiv:1505.05245 and arXiv:2007.11150), r²SCAN put the d states of Zn and Cd 1.6 to 3.2 eV too high.", "Energies are from the Fermi level, and states are counted down to −12 eV, or −17 for La 5d, Zn 3d, As 4s and As 4p. A shell may have gaps between its marks, so its centre is a mean and needn't be a level. Weight in a distant band can pull a mark far out, and the centre too.", "Densities of states are of both spins, and are converged to about 5%, except beside narrow peaks and in dips. Those at the Fermi level are averaged over about 0.1 eV, so beside a steep edge they take in its tail.", "The rest of the states lies in shells that aren't named, such as most elements' outer s, or in no orbital, as between the atoms. Most metals' empty p shells aren't projected on, so their neighbours' counts and shares take in part of that weight.", "The d shell of La is wide enough to take in part of the neighbours' states, so its weight in the filled states and at the Fermi level can be too high.", "The f shell of La is empty in the free atom, so its count is mixed in from other states, and its weight in the filled states and at the Fermi level depends much on the projection."], "structure": {"cell": {"a": 4.344, "c": 10.041}, "sites": [["La", "2g", 0, 0.5, 0.2578], ["Rh", "1a", 0, 0, 0], ["Rh", "2g", 0, 0.5, 0.6147], ["Zn", "1b", 0.5, 0.5, 0], ["As", "1c", 0.5, 0.5, 0.5], ["As", "1d", 0, 0, 0.5], ["As", "2g", 0, 0.5, 0.8609]], "relaxed_in": "r²SCAN", "starting_structure": "a calculated one from the Alexandria database"}, "values": {"filled_shells": {"La 5d": {"electrons_per_atom": 2.2, "centre_eV": -2.85, "lower_mark_eV": null, "upper_mark_eV": -0.5}, "La 4f": {"electrons_per_atom": 0.2, "centre_eV": -1.82, "lower_mark_eV": -5.1, "upper_mark_eV": -0.3}, "Rh 4d": {"electrons_per_atom": 8.3, "centre_eV": -2.74, "lower_mark_eV": -5.2, "upper_mark_eV": -0.9}, "Zn 3d": {"electrons_per_atom": 10.0, "centre_eV": -7.93, "lower_mark_eV": -8.0, "upper_mark_eV": -7.8}, "As 4s": {"electrons_per_atom": 1.6, "centre_eV": -11.79, "lower_mark_eV": -12.8, "upper_mark_eV": -6.7}, "As 4p": {"electrons_per_atom": 3.6, "centre_eV": -4.08, "lower_mark_eV": -6.3, "upper_mark_eV": -1.1}}, "states_at_the_fermi_level_per_eV_per_atom": 0.38, "mean_states_per_eV_per_atom_in_ranges_from_the_fermi_level": {"−1.5 to 0 eV": 0.65, "−0.3 to 0 eV": 0.43, "0 to 0.3 eV": 0.34, "0 to 1.5 eV": 0.35}, "shares_at_the_fermi_level_percent": {"Rh 4d": 40, "As 4p": 26, "La 5d": 17, "As 4s": 5, "La 4f": 4, "the rest": 8}, "states_at_the_fermi_level_per_eV_per_atom_of_its_element": {"La 5d": 0.32, "La 4f": 0.078, "Rh 4d": 0.5, "Zn 3d": 0.009, "As 4s": 0.05, "As 4p": 0.24}}, "ground_state": {"method": "r²SCAN", "program": "our DFT code", "energy_above_hull_meV_per_atom": 73, "magnetic_order": "none"}, "notes_on_the_results": {"notes": ["Part of La 5d lies far down, among the s bands, which pull its lower mark down to −9.1 eV, so that isn't given as a value.", "Within 1.5 eV of the Fermi level the density of states, per eV and atom and averaged over about 0.1 eV, is highest (0.89) at −1.25 eV. Within 1.5 eV of the Fermi level it is lowest (0.30) at +0.65 eV."]}, "run_times": {"this_property": ["Our DFT code, r²SCAN single point with density of states (10 atoms, 256 k-points, 1,575-point k-mesh for the density of states): 32 s on 16 vCPUs (AMD EPYC)."]}}